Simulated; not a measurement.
{"formula": "Rb3SeI", "space_group": "Pnma", "property": "relaxed structure and formation energy", "method": {"name": "r²SCAN+rVV10", "program": "dft"}, "notes": ["A learned potential took the relaxation's first steps, and DFT finished it. No distortion of lower symmetry was looked for, except any that an order of spins or orbitals brings, so the crystal may be unstable against one.", "The values with spin–orbit coupling rest on a further run, with no atom moved. All the others leave it out.", "The hull is built from a list of measured and predicted phases of these elements, in the same method. Most of those were relaxed by a learned potential and then loosely by DFT, which in a few left the potential's cell as it was.", "A label such as Rb1 counts that element's sites, in the structure's order.", "The formation energy is relative to bcc Rb, trigonal Se and solid I₂.", "Our list of phases has no other structure of this formula, so none was compared.", "The gap in r²SCAN+rVV10 is typically 20 to 30% too narrow, by our tests."], "structure": {"cell": {"a": 8.876, "b": 5.222, "c": 19.028}, "sites": [["Rb", "4c", 0.015, 0.25, 0.092], ["Rb", "4c", 0.144, 0.25, 0.7084], ["Rb", "4c", 0.3697, 0.25, 0.9549], ["Se", "4c", 0.2658, 0.25, 0.5476], ["I", "4c", 0.1483, 0.25, 0.3006]], "relaxed_in": "r²SCAN+rVV10", "before_relaxation": {"source": "a calculated one from the Alexandria database", "space_group": "Pnma", "cell": {"a": 9.117, "b": 5.204, "c": 20.083}, "sites": [["Rb", "4c", 0.0149, 0.25, 0.0868], ["Rb", "4c", 0.1487, 0.25, 0.702], ["Rb", "4c", 0.3712, 0.25, 0.954], ["Se", "4c", 0.2621, 0.25, 0.5455], ["I", "4c", 0.1555, 0.25, 0.2998]]}}, "values": {"formation_energy_eV_per_atom": -1.412, "energy_above_hull_meV_per_atom": 30, "cohesive_energy_eV_per_atom": 2.74, "band_gap_eV": 2.0, "gap_is_direct": true, "least_direct_gap_eV": 2.0, "density_g_per_cm3": 3.48, "volume_Å3_per_atom": 44.1, "magnetic_order": "none", "formation_energy_with_spin_orbit_eV_per_atom": -1.406, "band_gap_with_spin_orbit_eV": 1.96, "least_direct_gap_with_spin_orbit_eV": 1.96, "dimensions_of_bonding": 3, "is_polar": false, "nearest_neighbours_Å": {"Rb–Se": 3.25, "Rb–I": 3.65}, "neighbours": {"Rb1": "3 Se (2 at 3.36 and 1 at 3.46 Å), 2 I at 3.84 and 4.14 Å and 1 Rb at 4.09 Å", "Rb2": "1 Se at 3.25 Å and 4 I (2 at 3.65 and 2 at 3.69 Å) [RbSeI₄ square pyramid]", "Rb3": "3 Se (2 at 3.37 and 1 at 3.52 Å), 3 Rb (2 at 3.89 and 1 at 3.95 Å) and 2 I at 3.93 Å", "Se": "7 Rb at 3.25 to 3.52 Å", "I": "8 Rb at 3.65 to 4.14 Å"}, "lowest_mixture_of_other_formulas": [{"formula": "Rb2Se", "space_group": "Pnma", "share_of_atoms": 0.6, "formation_energy_eV_per_atom": -1.264, "structure_is_by_analogy": true}, {"formula": "RbI", "space_group": "Fm-3m", "share_of_atoms": 0.4, "formation_energy_eV_per_atom": -1.71, "structure_is_from": "the Materials Project"}], "energy_above_that_mixture_meV_per_atom": 30}, "notes_on_the_results": {"notes": ["The Rb₂Se in the mixture lies 3 meV per atom below a measured form, which is in space group Fm-3m (COD 1535077).", "No moments survive from a start with parallel spins.", "The band gap is direct, at Γ."], "on_the_method": {"known_error": "On compounds with a large volume per atom in our tests, it missed measured formation enthalpies by 0.06 eV per atom and volumes by 1.7% on average. Its competing phases and elements may have used any of our builds. Put on one zero, their energies agreed within 0.13 meV per atom in nine of ten, but about one magnetic run in fifty ended in another state."}}, "run_times": {"relaxation_and_ground_state": ["The learned potential PET-MAD, first guess at the structure, which DFT may not use (20 atoms): 15 s on 4 vCPUs (AMD EPYC).", "r²SCAN+rVV10 single point, 2 runs (20 atoms): 23 s (8 k-points) and 57 s (12 k-points, spin-polarised) on 4 vCPUs (Intel Xeon).", "r²SCAN+rVV10 relaxation, 2 runs (20 atoms): 16 s (48 k-points, 2 steps) and 19 s (12 k-points, 6 steps) on 16 vCPUs (Intel Xeon).", "r²SCAN+rVV10 single point with band energies (20 atoms, 12 k-points, bands at 22 k-points): 15 s on 16 vCPUs (Intel Xeon).", "r²SCAN+rVV10 single point with band energies (20 atoms, 12 k-points, bands at 4 k-points): 35 s on 4 vCPUs (Intel Xeon).", "r²SCAN+rVV10+SOC single point with band energies (20 atoms, 8 k-points, bands at 11 k-points): 27 s on 16 vCPUs (Intel Xeon).", "Together these used 29 vCPU-minutes."]}}